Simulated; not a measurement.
{"material": "amorphous SiO₂/largely crystalline HfO₂ with an oxide layer of 50% Dy and 50% In, at 3.6×10¹⁴ cations/cm²", "family": "thinner and thicker dipole layers between amorphous silica and largely crystalline hafnia", "design": {"dopant": "Dy", "codopant": "In", "share": 50, "cations": 4}, "added_cations_1e14_per_cm2": {"Dy": 1.81, "In": 1.81}, "method": "Learned potentials made this structure. NEP89 quenched the two films, and PET-MAD relaxed them, and then, with every mass set to 25 u, melted the middle of the stack at 5000 K, held it at 3200 K for 4.5 ps, cooled it to 1400 K in 9 ps and then to 100 K, and relaxed it. r²SCAN in our DFT code at 500 eV (PAW, Γ point, dipole correction) then relaxed it for up to 12 steps, towards 0.12 eV/Å. Atoms tagged 0 stayed where the potentials put them, and those tagged 2 moved as one body. The undoped stacks' and crystalline oxides' values were calculated beforehand in our DFT code, with the same PAW files. A threshold shift is the vacuum step of a blank, which is the same stack with a layer of HfO₂, less this stack's. The learned potential is poor for open 4f shells, so it melted Y in place of Dy, and only the DFT relaxation tells the two apart. There Dy is trivalent, with its 4f electrons held in the core, so their levels are left out of the gap. The blank's layer has as many cations as this one. What HSE06 adds to the blank is taken from a blank with eight. No cell was tested for whether bonds still join the silica to the hafnia.", "check_against_measurements": "At this dose the method failed its check. With La, Al and Y, mean shifts from the blank were 0.165 V off, where predicting no shift gives 0.166, though the three came out in the measured order. From the stack with no layer, which wasn't the check's zero, they were 0.05 V off. The measured values were interpolated or scaled from other doses, and the other elements and quantities are unchecked at this one. Measured with Dy alone, in other stacks: about −0.25 V from a 1 nm cap, of which an unknown share reached the interface (Van Elshocht et al., Journal of Vacuum Science and Technology B 27, 209, 2009). No measured shift was compared for In.", "limits": "There is no silicon channel, gate metal or fixed charge, and the layer was put at the interface by hand. The potentials have no explicit long-range electrostatics. PET-MAD's energies favour large dipoles more than r²SCAN's do, so it probably exaggerates differences between layers. The slab's free faces can set its gap. The melt's height is fixed by an assumed volume for each oxide, which the added thickness mostly repeats.", "note": "This is one small glass. Its step scatters from glass to glass by 0.6 to 1.2 V, depending on the layer, so only the mean of many is a prediction. A state's shares are as our DFT code divides it among the atoms, and another division would give other shares.", "caution": "Some of these results are doubtful; see the notes after them.", "zero_of_the_shifts": "The blank only adds HfO₂ to HfO₂, which should shift nothing, yet its vacuum step lies 0.21 ± 0.05 V from that of the stack with no layer, for an unknown cause. So the zero of these shifts is unsure by about that much, and those from the blank were mostly more negative than the measured ones. This layer's mean shift is negative from the blank and positive from the stack with no layer, so the calculation doesn't show which way it moves a threshold.", "threshold_shift_of_all_cells_V": {"mean": -0.118, "standard_error": 0.064, "cells": 128, "mean_from_the_stack_with_no_layer": 0.095}, "r2SCAN": {"vacuum_step_hafnia_less_silica_eV": -1.405, "slab_gap_eV": 3.608, "highest_filled_state_shares": {"O": 0.95, "Si": 0.0, "Hf": 0.05, "Dy": 0.0, "In": 0.0}, "lowest_empty_state_shares": {"O": 0.54, "Si": 0.04, "Hf": 0.06, "Dy": 0.0, "In": 0.36}, "threshold_shift_V": -0.302, "largest_force_left_eV_per_angstrom": 0.08, "dopants": {"Dy": {"effective_coordination_number": 4.85, "oxygen_bond_angstrom": 2.269, "share_of_its_oxygens_on_Si": 0.55, "share_of_its_oxygens_on_Hf": 0.64}, "In": {"effective_coordination_number": 3.89, "oxygen_bond_angstrom": 2.07, "share_of_its_oxygens_on_Si": 0.86, "share_of_its_oxygens_on_Hf": 0.57}}, "Si_O_Si_bridges": 42, "oxygens_on_one_Si": 12, "O_O_bonds": 0}, "structure_from_the_learned_potentials": {"cell_angstrom": [10.5, 10.5, 28.0], "elements": "O O O O O Si Si O Si Si Si Si O O O O O O Si O O O Si O Si Si O Si Si O O O O O O Si O O O O Si O O O O Si Si Si O O O Si Si Si O O O O O O O Si O O O Si O O Si Si O O Hf Hf O Hf Hf O Hf O O O O O Hf O O O O Hf O O Hf Hf Hf Hf Hf O Hf O O Hf Hf O O O O O O O O Hf O O Hf O Hf O O O O O Hf O O Hf O O O O O Hf O O O O Hf O Hf O O O Hf O O Dy O In O Dy O O In O", "tags": "1110001010101101001111000100110001011100111010110101001111011100011100002121211222111211111221211111222121112222222222212111111221222111211212221111111111", "positions_angstrom": [[7.437, 0.214, 10.206], [1.223, 7.979, 9.641], [7.292, 9.603, 17.252], [3.056, 2.138, 5.375], [9.836, 2.84, 7.668], [6.588, 8.017, 8.625], [7.226, 5.535, 14.161], [6.633, 6.939, 7.421], [2.405, 9.075, 9.982], [5.746, 5.693, 6.933], [4.909, 2.251, 11.274], [9.728, 3.36, 6.114], [9.779, 9.859, 10.484], [3.884, 9.43, 13.899], [7.892, 8.933, 8.47], [1.826, 10.228, 10.92], [4.562, 0.267, 6.543], [6.863, 2.815, 7.608], [6.429, 7.184, 11.569], [2.217, 4.04, 12.998], [5.463, 0.796, 11.664], [6.816, 7.164, 9.996], [1.737, 2.535, 6.209], [1.404, 1.349, 7.285], [3.181, 6.99, 6.788], [1.827, 6.525, 9.291], [0.522, 5.616, 8.617], [4.098, 9.515, 7.409], [8.183, 9.781, 14.192], [4.94, 0.911, 15.276], [2.936, 9.624, 8.561], [5.341, 8.984, 8.298], [10.031, 4.957, 6.239], [0.175, 1.048, 12.458], [1.696, 6.51, 6.387], [0.393, 0.472, 10.978], [3.47, 8.289, 10.932], [3.05, 6.604, 13.108], [3.284, 7.019, 8.423], [5.412, 4.876, 8.294], [3.573, 0.334, 14.564], [0.426, 1.643, 9.826], [4.809, 3.084, 12.75], [1.871, 3.975, 6.978], [3.264, 2.29, 11.14], [6.883, 3.196, 6.013], [1.961, 5.5, 13.683], [3.148, 2.797, 12.698], [3.531, 8.483, 6.286], [0.518, 6.053, 13.29], [0.426, 2.668, 5.253], [3.493, 6.794, 11.553], [5.512, 3.273, 8.408], [0.095, 1.511, 8.241], [8.536, 5.899, 15.12], [7.301, 6.486, 12.771], [2.505, 5.863, 10.618], [2.187, 5.378, 15.257], [6.562, 4.777, 5.884], [6.313, 8.786, 11.845], [7.743, 0.154, 12.884], [8.655, 10.075, 9.312], [9.449, 0.382, 8.143], [4.343, 6.039, 6.208], [8.344, 2.953, 5.406], [6.763, 10.335, 11.634], [5.601, 2.865, 9.97], [5.037, 6.364, 11.618], [0.892, 5.282, 7.079], [4.426, 1.811, 6.166], [4.299, 2.592, 7.589], [5.72, 2.302, 5.318], [7.295, 1.888, 22.317], [0.189, 2.984, 18.577], [2.042, 0.745, 22.736], [0.216, 8.212, 18.563], [3.794, 1.895, 22.316], [5.492, 9.527, 19.1], [8.948, 0.354, 17.35], [2.039, 5.998, 22.744], [0.291, 3.148, 20.738], [9.042, 8.438, 22.686], [5.493, 6.978, 18.938], [8.952, 1.796, 18.793], [3.82, 2.839, 18.6], [5.546, 0.744, 22.74], [3.828, 6.527, 17.038], [2.126, 0.088, 15.438], [1.883, 1.885, 18.93], [7.234, 2.92, 18.619], [7.114, 1.623, 16.887], [0.289, 5.674, 20.929], [3.789, 7.148, 22.314], [1.797, 0.426, 17.516], [9.042, 9.806, 21.207], [5.568, 5.518, 17.398], [7.256, 8.161, 18.66], [5.56, 4.305, 19.096], [8.907, 5.58, 17.308], [9.081, 7.017, 18.775], [9.039, 5.996, 22.747], [0.291, 1.891, 22.317], [5.543, 9.809, 21.211], [5.582, 1.734, 18.912], [5.541, 6.0, 22.743], [2.072, 9.553, 18.989], [7.192, 6.775, 17.183], [2.222, 4.347, 18.804], [7.294, 0.423, 20.919], [5.541, 3.187, 22.691], [9.042, 3.183, 22.699], [2.041, 9.812, 21.208], [2.038, 8.44, 22.68], [0.291, 8.4, 20.727], [7.292, 7.145, 22.316], [0.291, 0.426, 20.921], [9.041, 4.555, 21.224], [7.301, 3.146, 20.738], [5.538, 8.441, 22.686], [4.372, 9.078, 16.862], [3.792, 8.4, 20.728], [0.144, 6.893, 16.708], [1.87, 5.625, 17.199], [1.934, 7.092, 18.625], [0.156, 4.397, 17.135], [5.539, 0.279, 17.404], [0.144, 9.585, 17.09], [7.296, 8.395, 20.73], [3.791, 5.673, 20.931], [3.664, 1.151, 17.436], [3.795, 0.426, 20.924], [5.542, 4.561, 21.221], [2.043, 3.186, 22.691], [4.521, 3.734, 16.837], [8.948, 4.33, 19.046], [7.275, 4.217, 17.007], [0.29, 7.147, 22.313], [7.255, 3.964, 13.916], [3.841, 8.066, 18.57], [9.04, 0.74, 22.737], [9.054, 9.567, 19.082], [7.294, 5.672, 20.93], [2.039, 4.559, 21.22], [3.793, 3.148, 20.734], [7.015, 8.84, 14.698], [6.012, 2.931, 15.275], [5.85, 5.862, 15.044], [10.072, 7.146, 14.656], [2.886, 1.552, 13.681], [5.032, 8.01, 15.019], [0.2, 1.607, 17.006], [8.923, 0.388, 15.2], [0.383, 0.283, 14.302], [9.642, 8.975, 13.866]]}, "structure_after_r2SCAN": {"cell_angstrom": [10.5, 10.5, 28.0], "elements": "O O O O O Si Si O Si Si Si Si O O O O O O Si O O O Si O Si Si O Si Si O O O O O O Si O O O O Si O O O O Si Si Si O O O Si Si Si O O O O O O O Si O O O Si O O Si Si O O Hf Hf O Hf Hf O Hf O O O O O Hf O O O O Hf O O Hf Hf Hf Hf Hf O Hf O O Hf Hf O O O O O O O O Hf O O Hf O Hf O O O O O Hf O O Hf O O O O O Hf O O O O Hf O Hf O O O Hf O O Dy O In O Dy O O In O", "tags": "1110001010101101001111000100110001011100111010110101001111011100011100002121211222111211111221211111222121112222222222212111111221222111211212221111111111", "positions_angstrom": [[7.245, 0.349, 10.013], [1.16, 8.029, 9.558], [6.701, 10.097, 17.045], [3.056, 2.138, 5.375], [9.836, 2.84, 7.668], [6.588, 8.017, 8.625], [6.851, 5.827, 14.058], [6.633, 6.939, 7.421], [2.293, 9.154, 9.957], [5.746, 5.693, 6.933], [4.652, 2.387, 11.19], [9.728, 3.36, 6.114], [9.58, 9.962, 10.526], [3.374, 9.756, 13.769], [7.892, 8.933, 8.47], [1.652, 10.282, 10.88], [4.562, 0.267, 6.543], [6.863, 2.815, 7.608], [6.267, 7.342, 11.499], [1.973, 4.352, 12.841], [5.116, 0.876, 11.451], [6.747, 7.146, 9.979], [1.737, 2.535, 6.209], [1.404, 1.349, 7.285], [3.181, 6.99, 6.788], [1.794, 6.573, 9.262], [0.522, 5.616, 8.617], [4.098, 9.515, 7.409], [7.684, 10.057, 14.046], [4.423, 1.302, 15.121], [2.936, 9.624, 8.561], [5.341, 8.984, 8.298], [10.031, 4.957, 6.239], [-0.034, 1.181, 12.415], [1.696, 6.51, 6.387], [0.231, 0.551, 10.981], [3.355, 8.41, 10.93], [2.842, 6.838, 13.103], [3.284, 7.019, 8.423], [5.412, 4.876, 8.294], [3.077, 0.674, 14.412], [0.355, 1.701, 9.82], [4.522, 3.214, 12.666], [1.871, 3.975, 6.978], [3.028, 2.57, 10.957], [6.883, 3.196, 6.013], [1.613, 5.794, 13.514], [2.833, 3.066, 12.51], [3.531, 8.483, 6.286], [0.242, 6.424, 12.967], [0.426, 2.668, 5.253], [3.362, 6.934, 11.56], [5.512, 3.273, 8.408], [0.095, 1.511, 8.241], [8.136, 6.224, 15.023], [7.17, 6.765, 12.714], [2.427, 5.961, 10.63], [1.583, 5.674, 15.1], [6.562, 4.777, 5.884], [6.081, 8.947, 11.601], [7.394, 0.389, 12.677], [8.549, 10.154, 9.281], [9.449, 0.382, 8.143], [4.343, 6.039, 6.208], [8.344, 2.953, 5.406], [6.48, 10.504, 11.408], [5.528, 2.962, 9.985], [4.898, 6.496, 11.654], [0.892, 5.282, 7.079], [4.426, 1.811, 6.166], [4.299, 2.592, 7.589], [5.72, 2.302, 5.318], [6.698, 2.435, 22.101], [-0.418, 3.481, 18.377], [1.446, 1.291, 22.52], [-0.34, 8.737, 18.335], [3.198, 2.442, 22.101], [4.896, 10.034, 18.893], [8.344, 0.858, 17.15], [1.442, 6.545, 22.528], [-0.305, 3.695, 20.522], [8.446, 8.984, 22.47], [4.908, 7.476, 18.723], [8.367, 2.306, 18.594], [3.241, 3.349, 18.402], [4.95, 1.291, 22.524], [3.281, 7.028, 16.759], [1.649, 0.484, 15.31], [1.289, 2.424, 18.724], [6.646, 3.419, 18.43], [6.543, 2.12, 16.694], [-0.307, 6.22, 20.714], [3.193, 7.695, 22.098], [1.221, 0.957, 17.328], [8.446, 10.352, 20.992], [5.003, 5.99, 17.202], [6.669, 8.667, 18.447], [4.963, 4.815, 18.892], [8.347, 6.085, 17.143], [8.513, 7.558, 18.556], [8.443, 6.543, 22.531], [-0.305, 2.438, 22.101], [4.947, 10.356, 20.995], [4.999, 2.243, 18.716], [4.945, 6.547, 22.528], [1.471, 10.084, 18.781], [6.606, 7.283, 16.961], [1.677, 4.89, 18.623], [6.698, 0.97, 20.703], [4.945, 3.733, 22.475], [8.446, 3.73, 22.484], [1.445, 10.358, 20.992], [1.442, 8.986, 22.464], [-0.306, 8.946, 20.511], [6.696, 7.692, 22.1], [-0.306, 0.973, 20.706], [8.445, 5.102, 21.009], [6.705, 3.692, 20.522], [4.942, 8.987, 22.47], [3.83, 9.551, 16.659], [3.196, 8.947, 20.512], [-0.361, 7.39, 16.502], [1.32, 6.122, 17.022], [1.386, 7.62, 18.417], [-0.409, 4.915, 16.99], [4.955, 0.781, 17.2], [-0.423, 10.104, 16.848], [6.7, 8.942, 20.514], [3.194, 6.219, 20.715], [3.084, 1.663, 17.251], [3.199, 0.973, 20.708], [4.945, 5.107, 21.006], [1.447, 3.732, 22.476], [3.946, 4.219, 16.637], [8.352, 4.846, 18.857], [6.705, 4.714, 16.84], [-0.306, 7.694, 22.098], [6.88, 4.261, 13.807], [3.277, 8.576, 18.361], [8.444, 1.286, 22.522], [8.479, 10.095, 18.853], [6.697, 6.219, 20.714], [1.442, 5.105, 21.004], [3.197, 3.695, 20.519], [6.467, 9.16, 14.498], [5.447, 3.384, 15.082], [5.42, 6.167, 14.831], [9.696, 7.369, 14.383], [2.452, 1.858, 13.474], [4.496, 8.342, 14.888], [-0.393, 2.117, 16.779], [8.323, 0.752, 15.021], [-0.174, 0.559, 14.312], [9.152, 9.256, 13.839]]}, "notes_on_the_results": {"known_limit": "Where our DFT code holds a lanthanide's 4f shell in the core, it uses pslibrary's PAW files with an added f projector. That projector was set by agreement with VASP, so a repeat in VASP isn't wholly independent. "}, "run_times": ["melt and quench of 2 cells with the learned potential PET-MAD, 64 runs (154 atoms): 1,740 to 5,097 s each on 4 vCPUs (AMD EPYC, Intel Xeon).", "r²SCAN relaxation in our DFT code, 128 runs (154 atoms): 79 to 1,364 s each on 16 vCPUs (AMD EPYC, Intel Xeon).", "HSE06 single point in our DFT code, 4 runs (154 atoms): 399 to 471 s each on 16 vCPUs (AMD EPYC)."]}